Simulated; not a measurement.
{"formula": "Al4V2O9", "space_group": "P-3c1", "property": "dielectric response", "method": {"name": "r²SCAN+U (U = 1 eV on V) finite displacements for the vibrations and the Born charges, by forces and Berry phases, and HSE06 perturbation theory for the electronic permittivity, at 0 K, in its magnetic order and averaged over that order's domains", "program": "dft", "known_error": "In our tests of this method on magnetic insulators in which HSE06 gave a value, most of them with a U, the electronic permittivity was typically 5% from the measured one (12 crystals, whose mean errors reached 10%), and the static one typically 7% (15, many measured at room temperature, whose mean errors reached 21%)."}, "notes": ["Perturbation theory here doesn't take r²SCAN with spin, so the electronic permittivity is HSE06's, on the same structure.", "The indices and the reflectance, at normal incidence, hold well below the gap and above the vibrations, and the polarisability is by Clausius and Mossotti's relation. A single permittivity is a mean over directions, and the single index and the reflectance follow from the mean electronic permittivity. The principal indices are listed lowest first, and the birefringence is their spread.", "Tensors have x along a and y in the plane of a and b, and a Born tensor is that of the atom at its site's listed position, with a row for each direction of the field. An element's sites are numbered in the structure's order.", "The listed frequencies are harmonic, at Γ and transverse, with each degenerate set given once. Stability away from Γ wasn't calculated.", "The remaining notes are on the crystal's structure and ground state.", "In our tests on oxides, the gap in r²SCAN with a U missed measured ones by 0.5 eV on average, and was about as often too wide as too narrow.", "r²SCAN+U can choose the wrong magnetic order, or give one to a crystal that really has none."], "caution": "Some of these results are doubtful; see the notes after them.", "values": {"static_permittivity": null, "electronic_permittivity": 3.73, "ionic_permittivity": null, "refractive_index": 1.93, "principal_refractive_indices": [1.901, 1.948, 1.948], "birefringence": 0.047, "reflectance_below_the_gap": 0.101, "electronic_polarisability_Å3_per_formula_unit": 15.5, "static_permittivity_tensor": null, "electronic_permittivity_tensor": [[3.79, 0, 0], [0, 3.79, 0], [0, 0, 3.61]], "born_charges_e": [{"site": "Al1", "mean": 3.32, "tensor": [[3.23, 0.02, 0], [-0.02, 3.23, 0], [0, 0, 3.51]]}, {"site": "Al2", "mean": 3.04, "tensor": [[3.21, 0.17, 0], [-0.17, 3.21, 0], [0, 0, 2.7]]}, {"site": "V", "mean": 3.55, "tensor": [[3.7, 0.15, 0], [-0.15, 3.7, 0], [0, 0, 3.25]]}, {"site": "O1", "mean": -1.99, "tensor": [[-2.1, 0, 0], [0, -1.85, 0.35], [0, 0.39, -2.02]]}, {"site": "O2", "mean": -2.31, "tensor": [[-2.03, 0.32, 0.42], [0.19, -2.75, -0.58], [0.45, -0.38, -2.14]]}], "infrared_active_frequencies_cm-1": [83, 184, 243, 278, 329, 360, 367, 395, 401, 428, 433, 459, 484, 534, 548, 554, 582, 609, 648, 667, 770], "permittivity_that_each_adds": null, "other_optical_frequencies_cm-1": [98, 215, 221, 237, 278, 286, 294, 310, 320, 352, 367, 370, 372, 408, 419, 437, 437, 441, 469, 470, 505, 508, 524, 531, 550, 601, 602, 606, 644, 650, 680, 687, 700, 731, 763, 788, 813], "highest_polar_longitudinal_frequency_cm-1": 847}, "structure": {"cell": {"a": 4.873, "c": 13.247}, "sites": [["Al", "4d", "1/3", "2/3", 0.018], ["Al", "4d", "1/3", "2/3", 0.3158], ["V", "4c", 0, 0, 0.1458], ["O", "6f", 0.3191, 0, 0.25], ["O", "12g", 0.027, 0.3766, 0.9185]], "relaxed_in": "r²SCAN+U (U = 1 eV on V)", "starting_structure": "a calculated one from the Alexandria database"}, "ground_state": {"method": "r²SCAN+U", "program": "dft", "energy_above_hull_meV_per_atom": 36, "magnetic_order": "antiferromagnetic"}, "notes_on_the_results": {"notes": ["The static permittivity is too unsure to count as a result. It rests on a soft polar vibration, at about 83 cm⁻¹, which needs a finer k-mesh than this calculation has. As calculated, the static permittivity would be 28.8 in the plane of a and b and 13.0 along c, with a mean of 23.5. The polar vibrations' mean frequency, weighted by what each adds and taken over inverse squares, is only roughly 123 cm⁻¹.", "The lowest optical vibration's kinetic energy is 54% O, 25% V and 21% Al, and the highest one's 60% O and 36% Al.", "Where the gap without exact exchange is narrow or closed, as it is here, HSE06's electronic permittivity can be far off.", "The structure's symmetry forbids piezoelectricity.", "For comparison, the crystal was relaxed again and calculated wholly in PBEsol, with a U of 2.4 eV on V. Its volume there is 0.2% larger. That gives a mean electronic permittivity of 4.27 and a static one of 12.9, with the lowest vibration at 120 cm⁻¹. That relaxation, and any run in PBEsol with phonons or Berry phases, count in this record's times, but not in its values."]}, "run_times": {"this_property": ["r²SCAN+U finite-difference Γ-point phonons with their ground state (60 atoms, 48 k-points, spin-polarised): 3.9 h on 16 vCPUs (AMD EPYC).", "r²SCAN+U single point with Berry-phase polarisation, 46 runs (60 atoms, 120 k-points, spin-polarised): 6.2 to 14 min each on 32 vCPUs (AMD EPYC), summing to 8.6 h.", "HSE06 single point (60 atoms, 16 k-points, spin-polarised): 30 min on 16 vCPUs (AMD EPYC).", "HSE06 DFPT permittivity and Born charges with their ground state (60 atoms, 16 k-points, spin-polarised): 2.3 h on 32 vCPUs (AMD EPYC).", "PBEsol+U single point, 3 runs (60 atoms, spin-polarised): from 15 s (24 k-points) to 36 s (72 k-points) on 16 vCPUs (AMD EPYC), summing to 69 s.", "PBEsol+U search for the lowest filling of the orbitals (60 atoms, 6 k-points, spin-polarised, light settings): 2.7 min on 4 vCPUs (AMD EPYC).", "PBEsol+U relaxation (60 atoms, 24 k-points, spin-polarised, 14 steps): 73 s on 16 vCPUs (AMD EPYC).", "PBEsol+U single point with band energies, 2 runs (60 atoms, 72 k-points, spin-polarised): 37 s (bands at 21 k-points) and 83 s (bands at 72 k-points) on 16 vCPUs (AMD EPYC).", "PBEsol+U DFPT Γ-point phonons, permittivity and Born charges with their ground state (60 atoms, 48 k-points, 192-point k-mesh for the field's response in a reduced basis, spin-polarised): 4.6 h on 32 vCPUs (AMD EPYC).", "Together these used 568 vCPU-hours."]}}